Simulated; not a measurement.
{"formula": "HfTiMn", "space_group": "Imma", "property": "optical response and colour of a metal", "method": {"name": "r²SCAN", "program": "dft", "known_error": "In our tests on 21 metals, its reflectance near 633 nm missed the measured one by 4 percentage points in the median, but by 19 to 28 in copper, TiN and AuAl₂, and in an earlier test by 38 in VN."}, "notes": ["The spectrum is that of independent particles, without local fields or spin–orbit coupling. The free electrons' damping isn't calculated, but taken as 0.1 eV. The transitions between bands are smeared by 0.1 eV, and their lifetimes, which would smooth peaks and dips, are left out.", "A reflectance is a flat surface's at normal incidence, and the colour is that of its mirror reflection in daylight. They and ε are means over polarisations. The film is free-standing and has that mean ε, and the sunlight is AM1.5G. The sphere is far smaller than the wavelength, and a value for a range is a mean over photon energy. The dip is the lowest clear local minimum from 390 to 750 nm, and its place is only rough.", "These are the figures of the magnetic order that is given, and can change much with that order. The plasma energy and colour can be far off if the moments are false.", "The lowest plasmon is taken as the first energy at which ε₁ rises through zero with an ε₂ under 2, or under 5 if that zero is sharp. The strongest peak of energy loss can lie far higher. Over 8 eV ε₁ often grazes zero, so the plasmon can be many eV wide, and another zero could have counted. Its energy hasn't been tested against measurement.", "The remaining notes are on the crystal's structure and ground state.", "r²SCAN can give a metal moments that are too large, or that the real one lacks, and can choose the wrong order.", "r²SCAN's large moments on Mn made several metals' volumes over 5% too large in our tests."], "values": {"unscreened_plasma_energy_of_free_electrons_eV": 2.42, "least_unscreened_plasma_energy_over_polarisations_eV": 2.13, "polarisation_of_plasmon_and_onset": "along a", "lowest_plasmon_eV": 8.1, "interband_onset_eV": null, "reflectance_percent": {"450 nm": 50, "550 nm": 58, "633 nm": 56, "650 nm": 56}, "permittivity_at_633_nm": {"ε1": 2.3, "ε2": 26}, "dip_in_reflectance": {"wavelength_nm": 740, "reflectance_percent": 53}, "interband_ε2": {"0.5 eV": 83, "0.75 eV": 59, "1 eV": 39, "1.25 eV": 26, "1.5 eV": 23, "2 eV": 26, "3 eV": 13, "5 eV": 8.6}, "colour_CIELAB": {"L*": 80, "a*": -4, "b*": 6, "C*": 7}, "sunlight_absorbed_by_an_opaque_piece_percent": 42, "daylight_through_a_10_nm_film_percent": 19, "width_of_hyperbolic_range_eV": 0.0, "absorption_of_a_small_sphere_in_water_um2_per_um3": {"400 to 700 nm": 15, "700 to 1350 nm": 5.2}, "mean_interband_ε2_from_800_to_2500_nm": 43}, "structure": {"cell": {"a": 5.342, "b": 5.321, "c": 7.434}, "sites": [["Hf", "4e", 0, 0.25, 0.6219], ["Ti", "4a", 0, 0, 0], ["Mn", "4c", 0.25, 0.25, 0.25]], "relaxed_in": "r²SCAN", "starting_structure": "a calculated one from the Alexandria database"}, "ground_state": {"method": "r²SCAN", "program": "dft", "energy_above_hull_meV_per_atom": 33, "magnetic_order": "ferrimagnetic"}, "notes_on_the_results": {"notes": ["The free electrons' plasma energy is 2.42 eV (2.8 along a, 2.1 along b and 2.3 along c). The plasmon is given for light polarised along a, where the crystal conducts best. That polarisation's ε₁ first rises through zero at 0.37 eV, but with an ε₂ of 105 that is too damped to count as a plasmon. The lowest zero that is sharp, or has little loss, is the plasmon at 8.10 eV.", "For light polarised along a, the ε₂ of the transitions between bands is already over 1 at 0.3 eV, the lowest energy that is looked at, so no onset is given. A clear window, in which it stays under 1 just above the plasmon, is looked for only where the plasmon lies under 5 eV.", "The absorption of a small sphere of it in water has no strong, clear peak between 0.5 and 5 eV, but rises to 61 μm² per μm³ by 5 eV. The sphere's plasmon needs ε₁ near −3.5 and a small ε₂.", "From 0.45 eV to 0.80 eV, ε₁ is negative for one polarisation and positive for another, and that is the widest of several such stretches. But to count as hyperbolic it has to be larger in size than ε₂ in both, and no such range is 0.05 eV wide. Within that stretch it comes nearest at 0.69 eV, where ε is −11 + 68i along a, 12 + 73i along b and −8.4 + 59i along c."]}, "run_times": {"this_property": ["r²SCAN single point with independent-particle optics (6 atoms, 10×10×10 k-mesh, 118 bands, k·p interpolation between the k-points, spin-polarised): 83 s on 16 vCPUs (AMD EPYC)."]}}